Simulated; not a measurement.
{"formula": "Ca2V2O7", "space_group": "C2/m", "property": "point defect", "of": {"defect": "F on O's site", "site": ["O", "4i", 0.3864, 0, 0.7123]}, "method": {"name": "HSE06 supercell at one k-point, with the atoms held where r²SCAN left them after a search in PBEsol, and corrected for its size", "program": "VASP 6.6.1, with our DFT code for the band gap and the permittivities, and pydefect 0.10.1 for the correction"}, "notes": ["The remaining notes are on the crystal's structure and ground state.", "In our tests on thirteen oxides of pentavalent V, the gap in r²SCAN was from 13% narrower than the measured one to 30% wider, and more often wider."], "caution": "Some of these results are doubtful; see the notes after them.", "structure": {"cell": {"a": 7.221, "b": 9.262, "c": 4.951, "beta": 102.31}, "sites": [["Ca", "4g", 0, 0.3054, 0], ["V", "4i", 0.225, 0, 0.4105], ["O", "2c", 0, 0, 0.5], ["O", "4i", 0.3864, 0, 0.7123], ["O", "8j", 0.2408, 0.1503, 0.2227]], "relaxed_in": "r²SCAN", "starting_structure": "a calculated one from the Alexandria database"}, "values": {"stable_charges": null, "transition_levels": null}, "ground_state": {"method": "r²SCAN", "program": "our DFT code", "energy_above_hull_meV_per_atom": 0, "magnetic_order": "none"}, "notes_on_the_results": {"notes": ["Charges from +1 to −1 were calculated, in a supercell of 66 atoms whose images lie 9.9 Å apart. There, at one mean-value k-point, away from Γ, VASP relaxed eleven defect structures with PBEsol, and then, with r²SCAN, the best at each charge that the defect held. A relaxation stops, often at its first step in the second functional, once it is predicted to gain under 4 meV more in the first or 8 meV in the second, and that gain is counted. One that runs out of steps may have up to 50 meV left. The size correction (after Kumagai and Oba) uses a static permittivity of 8.1 to 10.2 by axis. Of three sites it is on the one that is lowest at a charge of +1, by 0.03 and 0.17 eV in PBEsol. Its other charges were started only there, and on another site its levels may differ.", "VASP then ran HSE06 on three of the defect's structures and on the perfect cell, with the atoms held. Those are the states that were stable in r²SCAN or might become so, and the hybrid hasn't tested any other charge. The valence-band top is the perfect cell's highest level, moved by r²SCAN's step from its k-point to the true top, and the gap of 4.8 eV is HSE06's by our DFT code.", "Its levels in HSE06 aren't settled, since not every run finished soundly.", "Counting from the valence-band top, the study from r²SCAN's energies, in the same gap, has (+1/0) at 3.10 eV; (0/−1) at 4.71 eV. Not all of that study's levels are settled.", "These further numbers aren't settled. By HSE06's own states, at +1 and 0, (+1/0) lies 2.01 eV below the conduction-band bottom."], "on_the_method": {"known_error": "Twenty donors' levels were 0.13 eV from measured ones on average, but the eight deeper than 0.1 eV were 0.3 off and the worst 1.2."}}, "run_times": {"this_property": ["Our DFT code, r²SCAN single point (11 atoms, 60 k-points): 8 s on 4 vCPUs (AMD EPYC).", "Our DFT code, HSE06 single point with band energies (11 atoms, 36 k-points, bands at 4 k-points): 43 s on 16 vCPUs (AMD EPYC).", "Our DFT code, r²SCAN single point with band energies (11 atoms, 135 k-points, bands at 4 k-points): 10 s on 4 vCPUs (AMD EPYC).", "Our DFT code, r²SCAN DFPT Γ-point phonons, permittivity and Born charges with their ground state (11 atoms, 60 k-points, further k-points of its own for the field's response): 19 s on 16 vCPUs (AMD EPYC).", "pydefect, finite-size charge corrections, 12 runs: 2 to 3 s each on 4 vCPUs (Intel Xeon), summing to 26 s.", "Its runs, timed or not, include those on the perfect crystal, and the semilocal search for the defect's structures."]}}